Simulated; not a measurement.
{"formula": "CsAg2AlF6", "space_group": "R-3", "property": "Bader charges", "method": {"name": "r²SCAN, with Bader's analysis of the density", "program": "our DFT code", "known_error": "In our tests on over 100 crystals, our DFT code's and VASP's mean charges of an element differed by 0.01 e in the median, and by about 0.3 e at most, in perchlorates, where our DFT code's match a calculation with all the electrons."}, "notes": ["A Bader charge is not an oxidation state: in a salt it's usually smaller, and in an alloy it also counts how the atoms share the space.", "Our own script averages the atoms' charges, and gives any maximum of the density on a bond between two like atoms of a non-metal or metalloid to those atoms.", "The remaining notes are on the crystal's structure and ground state.", "r²SCAN puts Cu's and Ag's filled d levels too high, so such a compound's gap is typically 1 to 2 eV too narrow, and can close."], "structure": {"cell": {"a": 6.243, "c": 14.452}, "sites": [["Cs", "3a", 0, 0, 0], ["Ag", "6c", 0, 0, 0.2761], ["Al", "3b", 0, 0, 0.5], ["F", "18f", 0.0472, 0.2562, 0.4267]], "relaxed_in": "r²SCAN", "starting_structure": "a calculated one from the Alexandria database"}, "values": {"mean_charges_e": {"Cs": 0.92, "Ag": 0.78, "Al": 2.64, "F": -0.85}, "mean_basin_volumes_Å3": {"Cs": 33.8, "Ag": 20.9, "Al": 3.0, "F": 14.0}}, "ground_state": {"method": "r²SCAN", "program": "our DFT code", "energy_above_hull_meV_per_atom": 45, "magnetic_order": "none"}, "run_times": {"this_property": ["Our DFT code, r²SCAN single point with Bader charges (10 atoms, 6×6×6 k-mesh): 13 s on 4 vCPUs (Intel Xeon)."]}}